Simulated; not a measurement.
{"material": "R-3c Zr₃O(0001) on Pmmn Cu₃Al(001)", "family": "joints between two conductors", "design": {"substrate": "Cu3Al", "film": "Zr3O", "fit": 1}, "method": "One abrupt interface between two stoichiometric slabs in vacuum, at 0 K, with the film strained to the substrate. Indices are on the axes of each space group's standard setting. Each crystal was relaxed beforehand in r²SCAN+rVV10 in VASP. The learned potential PET-MAD ranked its faces and endings, and with D3 chose the arrangement, and but for magnetic metals and some other magnets set the film's thinning and inner displacements and each slab's far face, which DFT holds as they are. r²SCAN+rVV10 in our DFT code (PAW, 480 eV, dipole correction) relaxed up to 6 Å on each side of the interface, and the same atoms of each slab alone, for up to three pairs of endings. The values are those of the pair with the highest work of separation less the cost of its two cuts, which is the potential's less what the bare slabs gain in DFT.", "check_against_measurements": {"summary": "The works were compared with published values for 30 pairs. The 6 pairs of solid elements, whose values rest on estimated surface energies, were 0.27 J/m² off (root mean square), but the 24 of a metal on a carbide, nitride or boride, mostly measured as liquid drops and then raised by 28% (the median by which the solid metals' calculated surface energies exceed their liquids' measured surface tensions), were 1.3 J/m² too high on average, and their differences hardly beat predicting none (1.15 against 1.26 J/m²). The work functions of 41 faces, nearly all of elements, were 0.31 eV off, and 0.11 eV too low on average. Works between other compounds, and the distance, are unchecked. About a fifth of the library was added after this comparison: most of its magnets, ordered alloys and semimetals, every crystal of over 24 atoms, and those with Pr, Nd or a noble gas.", "properties": {"work of separation": {"bar": "missed, with an error in a change of 1.18 J/m², against a bar of 0.45 and 1.44 for predicting no change", "least_change_taken_as_resolved": "1.45 J/m²"}, "contact potential": {"bar": "missed, with an error in a change of 0.41 eV, against a bar of 0.30 and 0.82 for predicting no change", "least_change_taken_as_resolved": "0.45 eV"}}}, "warnings": ["Nothing tests how far the two crystals would react in time, or whether this interface could be grown. Other faces, endings or oxygen contents can give very different values."], "substrate": {"formula": "Cu3Al", "space_group": "Pmmn", "lattice_lengths_A": [4.175, 5.096, 4.498], "face": "(001)", "cells_in_the_ending": 1, "outer_planes_before_relaxing": "Cu₂, CuAl at 0.8 Å, CuAl at 2.3 Å", "on_the_relaxed_bare_face": "each element's outermost atom lies at a depth of 0.0 Å for Cu and 0.6 Å for Al", "bare_work_function_eV": 4.85}, "film": {"formula": "Zr3O", "space_group": "R-3c", "lattice_lengths_A": [5.644, 5.644, 15.541], "face": "(0001)", "cells_in_the_ending": 1, "outer_planes_before_relaxing": "Zr₃, O at 1.3 Å, Zr₃ at 2.6 Å", "on_the_relaxed_bare_face": "each element's outermost atom lies at a depth of 0.0 Å for Zr and 1.3 Å for O", "note": "The lattice lengths are the unstrained crystal's, and the bare levels the strained film's.", "bare_work_function_eV": 4.35}, "fit": "3 cells of Zr₃O(0001) on 4 of Cu₃Al(001), with [1-100] along [210], in 85.1 Å² and 156 atoms; the film is strained by +4.3% and −1.4% in the plane and −0.8% along its normal", "values": {"work_of_separation_J_per_m2": 3.65, "shortest_distance_across_A": 2.52, "contact_potential_eV": -0.5}, "standard_errors": {}, "definitions": {"work_of_separation_J_per_m2": "The energy to part the interface into two relaxed slabs, with the film still strained.", "shortest_distance_across_A": "The shortest distance between an atom of the substrate and one of the film.", "contact_potential_eV": "The film's work function less the substrate's, on the bare faces that join."}, "search": ["the learned potential PET-MAD, with D3's dispersion, relaxed 32 placings of 4 pairs of endings, and has a work of separation of 3.92 J/m² for this one", "Cu₃Al ends, before relaxing and in one cell of its face, in Cu₂, CuAl at 0.8 Å, CuAl at 2.3 Å", "Zr₃O ends, before relaxing and in one cell of its face, in Zr₃, O at 1.3 Å, Zr₃ at 2.6 Å"], "other_endings": ["in the same DFT with Cu₃Al ending in CuAl, Cu₂ at 0.8 Å, Cu₂ at 2.2 Å, which ranks 0.14 J/m² behind: contact potential −0.17 eV and work of separation 3.53 J/m², with a bare work function of 4.52 eV for Cu₃Al and Zr–Cu nearest across (its joined cell's furthest atom, of Al, moved 0.39 Å)", "in the same DFT with Cu₃Al ending in CuAl, Cu₂ at 0.8 Å, Cu₂ at 2.2 Å and Zr₃O ending in O, Zr₃ at 1.3 Å, O at 2.6 Å, which ranks 1.45 J/m² behind: contact potential −0.57 eV and work of separation 2.22 J/m², with a bare work function of 4.52 eV for Cu₃Al, a bare work function of 3.95 eV for Zr₃O and O–Al nearest across (its joined cell's furthest atom, of O, moved 0.58 Å)"], "bonding": "shortest distance across 2.52 Å (Zr–Cu, the film's atom first); contacts within 1.17 times their covalent radii and 0.7 Å of both atoms' shortest: Zr–Cu 27.0 per nm² at 2.52–3.32 Å, Zr–Al 5.9 per nm² at 2.98–3.33 Å", "structure": {"cell_A": [[8.35, 5.096, 0.0], [-8.35, 5.096, 0.0], [0.0, 0.0, 38.4]], "symbols": "Cu Cu Cu Al Al Cu Cu Cu Cu Cu Cu Al Al Cu Cu Cu Cu Cu Cu Al Al Cu Cu Cu Cu Cu Cu Al Al Cu Cu Cu Cu Cu Cu Al Al Cu Cu Cu Cu Cu Cu Al Al Cu Cu Cu Cu Cu Cu Al Al Cu Cu Cu Cu Cu Cu Al Al Cu Cu Cu Cu Cu Cu Al Al Cu Cu Cu Cu Cu Cu Al Al Cu Cu Cu Cu Cu Cu Al Al Cu Cu Cu Cu Cu Cu Al Al Cu Cu Cu O Zr Zr Zr O Zr Zr Zr O Zr Zr Zr O Zr Zr Zr O Zr Zr Zr O Zr Zr Zr O Zr Zr Zr O Zr Zr Zr O Zr Zr Zr O Zr Zr Zr O Zr Zr Zr O Zr Zr Zr O Zr Zr Zr O Zr Zr Zr O Zr Zr Zr", "substrate_atoms": 96, "positions_from_the_learned_potential_A": [[-2.09, 6.36, 6.74], [6.26, 3.83, 6.74], [-4.18, 5.09, 7.34], [4.17, 2.55, 7.26], [-2.09, 5.1, 8.88], [-2.09, 7.64, 8.9], [-4.18, 6.38, 9.59], [4.17, 3.81, 9.59], [-2.09, 6.37, 11.07], [-2.09, 8.92, 11.07], [-4.18, 5.1, 11.8], [4.18, 2.55, 11.81], [-2.09, 5.1, 13.26], [-2.09, 7.64, 13.28], [-4.19, 6.35, 13.99], [4.16, 3.83, 13.97], [-2.09, 6.31, 15.44], [-2.09, 8.91, 15.41], [-4.2, 5.09, 16.24], [4.15, 2.54, 16.11], [-2.09, 5.1, 17.79], [-2.1, 7.6, 17.53], [-4.11, 6.44, 18.35], [4.37, 3.82, 18.22], [-6.26, 6.36, 6.74], [2.09, 3.83, 6.74], [-0.0, 10.19, 7.34], [-0.0, 2.55, 7.26], [-6.26, 5.1, 8.88], [2.09, 2.55, 8.9], [-0.0, 1.28, 9.59], [-0.0, 3.81, 9.59], [2.09, 1.28, 11.07], [2.09, 3.82, 11.07], [0.0, 0.0, 11.8], [0.0, 2.55, 11.81], [-6.26, 5.1, 13.26], [2.09, 2.55, 13.28], [0.01, 1.29, 14.0], [-0.01, 3.83, 14.03], [2.08, 1.27, 15.53], [2.08, 3.82, 15.52], [-8.33, 5.09, 16.11], [0.01, 2.56, 16.24], [-6.3, 5.09, 17.9], [2.12, 2.55, 17.89], [-0.1, 1.2, 18.32], [0.02, 3.83, 18.46], [2.09, 6.36, 6.74], [-6.26, 3.83, 6.74], [-0.0, 5.09, 7.34], [-0.0, 7.64, 7.26], [2.09, 5.1, 8.88], [2.09, 7.64, 8.9], [-0.0, 6.38, 9.59], [-0.0, 8.91, 9.59], [2.09, 6.37, 11.07], [2.09, 8.92, 11.07], [0.0, 5.1, 11.8], [0.0, 7.64, 11.81], [2.09, 5.1, 13.26], [2.09, 7.64, 13.28], [0.01, 6.35, 14.0], [0.02, 8.92, 13.97], [2.09, 6.37, 15.53], [-6.25, 3.82, 15.53], [0.02, 5.1, 16.22], [0.03, 7.64, 16.12], [2.12, 5.09, 17.87], [2.06, 7.64, 17.95], [-0.07, 6.43, 18.36], [-0.21, 8.91, 18.24], [6.26, 6.36, 6.74], [-2.09, 3.83, 6.74], [4.18, 5.09, 7.34], [-4.18, 2.55, 7.26], [6.26, 5.1, 8.88], [-2.09, 2.55, 8.9], [4.18, 6.38, 9.59], [-4.18, 3.81, 9.59], [-2.09, 1.28, 11.07], [-2.09, 3.82, 11.07], [4.18, 5.1, 11.8], [-4.18, 2.55, 11.81], [6.26, 5.1, 13.26], [-2.09, 2.55, 13.28], [4.17, 6.39, 14.0], [-4.17, 3.82, 14.04], [-2.09, 1.33, 15.45], [-2.09, 3.82, 15.54], [4.16, 5.1, 16.1], [4.16, 7.65, 16.26], [6.26, 5.12, 17.51], [-2.1, 2.55, 17.86], [4.25, 6.27, 18.34], [-4.19, 3.84, 18.49], [1.71, 3.99, 31.66], [3.5, 3.91, 30.6], [0.8, 5.59, 30.67], [0.79, 2.39, 30.72], [-3.83, 7.35, 29.4], [-2.84, 5.73, 28.22], [5.47, 3.93, 28.16], [2.72, 2.14, 28.13], [-1.05, 5.6, 26.89], [0.75, 5.52, 25.56], [0.78, 2.2, 25.6], [3.53, 3.97, 25.66], [1.74, 3.88, 24.34], [2.75, 2.25, 23.12], [2.69, 5.55, 23.06], [-0.06, 3.75, 23.01], [-3.81, 7.24, 21.75], [-2.05, 7.32, 20.3], [3.43, 3.79, 20.56], [-4.85, 5.52, 20.67], [-3.85, 3.99, 31.66], [-2.07, 3.91, 30.6], [-4.77, 5.59, 30.67], [3.58, 7.48, 30.72], [-1.04, 2.25, 29.4], [-0.06, 0.63, 28.22], [-0.1, 3.93, 28.16], [-2.85, 2.14, 28.13], [-6.61, 5.6, 26.89], [-4.82, 5.52, 25.56], [3.57, 7.3, 25.6], [-2.03, 3.97, 25.66], [-3.81, 3.89, 24.32], [-2.83, 2.24, 23.06], [-2.82, 5.56, 22.99], [-5.64, 3.78, 23.05], [-1.04, 2.12, 21.74], [0.82, 2.11, 20.52], [-2.03, 3.75, 20.46], [6.3, 5.55, 20.43], [-1.07, 9.09, 31.66], [0.72, 9.0, 30.6], [6.37, 5.59, 30.67], [-1.99, 7.48, 30.72], [1.74, 7.35, 29.4], [2.72, 5.73, 28.22], [-5.67, 3.93, 28.16], [-0.06, 7.24, 28.13], [4.52, 5.6, 26.89], [6.32, 5.52, 25.56], [-2.0, 7.3, 25.6], [0.75, 9.07, 25.66], [-1.06, 9.0, 24.32], [-0.07, 7.35, 23.14], [-0.11, 0.45, 23.01], [5.51, 3.78, 22.96], [1.69, 7.22, 21.83], [3.53, 7.25, 20.58], [0.8, 8.91, 20.55], [0.7, 5.57, 20.66]], "relaxed_positions_A": [[-2.09, 6.36, 6.74], [6.26, 3.83, 6.74], [-4.18, 5.09, 7.34], [4.17, 2.55, 7.26], [-2.09, 5.1, 8.88], [-2.09, 7.64, 8.9], [-4.18, 6.38, 9.59], [4.17, 3.81, 9.59], [-2.09, 6.37, 11.07], [-2.09, 8.92, 11.07], [-4.18, 5.1, 11.8], [4.18, 2.55, 11.81], [-2.09, 5.1, 13.26], [-2.09, 7.64, 13.28], [-4.18, 6.35, 14.02], [4.16, 3.83, 13.99], [-2.09, 6.32, 15.48], [-2.08, 8.92, 15.43], [-4.2, 5.1, 16.28], [4.14, 2.55, 16.16], [-2.08, 5.12, 17.85], [-2.08, 7.62, 17.56], [-4.1, 6.46, 18.4], [4.4, 3.83, 18.28], [-6.26, 6.36, 6.74], [2.09, 3.83, 6.74], [0.0, 10.19, 7.34], [-0.0, 2.55, 7.26], [-6.26, 5.1, 8.88], [2.09, 2.55, 8.9], [0.0, 1.28, 9.59], [-0.0, 3.81, 9.59], [2.09, 1.28, 11.07], [2.09, 3.82, 11.07], [0.0, 0.0, 11.8], [0.0, 2.55, 11.81], [-6.26, 5.1, 13.26], [2.09, 2.55, 13.28], [0.01, 1.29, 14.02], [-0.01, 3.83, 14.06], [2.09, 1.28, 15.54], [2.08, 3.83, 15.54], [-8.31, 5.1, 16.14], [0.02, 2.56, 16.29], [-6.29, 5.12, 17.92], [2.13, 2.57, 17.96], [-0.09, 1.19, 18.37], [0.02, 3.84, 18.53], [2.09, 6.36, 6.74], [-6.26, 3.83, 6.74], [0.0, 5.09, 7.34], [-0.0, 7.64, 7.26], [2.09, 5.1, 8.88], [2.09, 7.64, 8.9], [0.0, 6.38, 9.59], [-0.0, 8.91, 9.59], [2.09, 6.37, 11.07], [2.09, 8.92, 11.07], [0.0, 5.1, 11.8], [0.0, 7.64, 11.81], [2.09, 5.1, 13.26], [2.09, 7.64, 13.28], [0.01, 6.35, 14.02], [0.02, 8.92, 13.99], [2.09, 6.38, 15.54], [-6.24, 3.82, 15.55], [0.03, 5.1, 16.27], [0.04, 7.64, 16.16], [2.13, 5.12, 17.89], [2.07, 7.66, 18.01], [-0.07, 6.45, 18.39], [-0.22, 8.92, 18.27], [6.26, 6.36, 6.74], [-2.09, 3.83, 6.74], [4.18, 5.09, 7.34], [-4.18, 2.55, 7.26], [6.26, 5.1, 8.88], [-2.09, 2.55, 8.9], [4.18, 6.38, 9.59], [-4.18, 3.81, 9.59], [-2.09, 1.28, 11.07], [-2.09, 3.82, 11.07], [4.18, 5.1, 11.8], [-4.18, 2.55, 11.81], [6.26, 5.1, 13.26], [-2.09, 2.55, 13.28], [4.17, 6.39, 14.02], [-4.16, 3.83, 14.07], [-2.08, 1.34, 15.47], [-2.09, 3.82, 15.59], [4.15, 5.1, 16.14], [4.16, 7.65, 16.3], [6.27, 5.14, 17.53], [-2.09, 2.56, 17.94], [4.28, 6.27, 18.38], [-4.18, 3.85, 18.54], [1.69, 3.95, 31.71], [3.48, 3.86, 30.65], [0.78, 5.54, 30.72], [0.77, 2.34, 30.77], [-3.85, 7.3, 29.46], [-2.86, 5.68, 28.27], [5.44, 3.88, 28.22], [2.7, 2.1, 28.18], [-1.07, 5.56, 26.95], [0.73, 5.48, 25.62], [0.76, 2.15, 25.65], [3.51, 3.92, 25.71], [1.71, 3.83, 24.38], [2.72, 2.21, 23.16], [2.64, 5.52, 23.12], [-0.08, 3.73, 23.05], [-3.83, 7.2, 21.81], [-2.06, 7.28, 20.39], [3.45, 3.79, 20.61], [-4.85, 5.51, 20.69], [-3.87, 3.95, 31.71], [-2.09, 3.86, 30.65], [-4.79, 5.54, 30.72], [3.55, 7.44, 30.77], [-1.07, 2.21, 29.46], [-0.08, 0.58, 28.27], [-0.12, 3.88, 28.22], [-2.87, 2.1, 28.18], [-6.64, 5.56, 26.95], [-4.84, 5.48, 25.62], [3.55, 7.25, 25.65], [-2.06, 3.92, 25.71], [-3.84, 3.84, 24.37], [-2.85, 2.2, 23.12], [-2.87, 5.54, 23.08], [-5.66, 3.74, 23.09], [-1.06, 2.1, 21.79], [0.8, 2.08, 20.58], [-2.06, 3.76, 20.55], [6.3, 5.53, 20.48], [-1.09, 9.04, 31.71], [0.69, 8.96, 30.65], [6.34, 5.54, 30.72], [-2.01, 7.44, 30.77], [1.72, 7.3, 29.46], [2.7, 5.68, 28.27], [-5.69, 3.88, 28.22], [-0.08, 7.19, 28.18], [4.5, 5.56, 26.95], [6.3, 5.48, 25.62], [-2.02, 7.25, 25.65], [0.73, 9.02, 25.71], [-1.08, 8.95, 24.38], [-0.09, 7.33, 23.17], [-0.14, 0.43, 23.09], [5.49, 3.75, 23.02], [1.68, 7.19, 21.86], [3.52, 7.23, 20.62], [0.78, 8.91, 20.59], [0.71, 5.55, 20.66]], "largest_force_eV_per_A": 0.023}, "run_times": ["structure search with the learned potential PET-MAD and D3 (156 atoms): 219 s on 16 vCPUs (AMD EPYC).", "r²SCAN+rVV10 relaxation of a slab in our DFT code, 7 runs (60 to 156 atoms): 55 to 425 s each on 16 vCPUs (AMD EPYC, Intel Xeon).", "r²SCAN+rVV10 single point of a slab in our DFT code, 7 runs (60 to 156 atoms): 58 to 669 s each on 16 vCPUs (AMD EPYC, Intel Xeon)."]}